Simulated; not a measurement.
{"formula": "CaFe4(PO4)4", "space_group": "P1", "property": "effective masses", "method": {"name": "r²SCAN+U without spin–orbit coupling or phonons, as the bare bands' conductivity masses, averaged over each edge's carriers at 300 K", "program": "The DFT code and BoltzTraP2 26.3.1"}, "notes": ["A carrier's mass is the harmonic mean over directions.", "The distance to the next band is the least at one k-point, among the states within 0.1 eV of the edge.", "A density-of-states mass is that of one band with both spins which would hold as many carriers.", "The moments are held in their order, which a real crystal may have lost at 300 K. Another order, even of nearly the same energy, can halve or double a heavy mass.", "Values are capped at 50 mₑ. A heavier mass is only rough, and the interpolation's noise can make it far too light.", "These masses can depend strongly on the U, and with the same U two codes differed by a quarter in one of our tests. Real carriers in such a crystal may hop as small polarons, which are left out.", "Coordinates of k are in the reciprocal axes of the conventional cell.", "The remaining notes are on the crystal's structure and ground state.", "In our tests on oxides, the gap in r²SCAN with a U missed measured ones by 0.5 eV on average, and was about as often too wide as too narrow.", "r²SCAN+U can choose the wrong magnetic order, or give one to a crystal that really has none."], "caution": "Some of these results are doubtful; see the notes after them.", "structure": {"cell": {"a": 5.371, "b": 8.454, "c": 8.719, "alpha": 93.58, "beta": 93.69, "gamma": 102.96}, "sites": [["Ca", "1a", -0.0028, -0.0014, -0.0012], ["Fe", "1a", 0.2941, 0.6834, 0.0133], ["Fe", "1a", 0.3868, 0.2424, 0.497], ["Fe", "1a", 0.7109, 0.3216, 0.0139], ["Fe", "1a", 0.7504, 0.7916, 0.5145], ["P", "1a", 0.1968, 0.3246, 0.1717], ["P", "1a", 0.2509, 0.8535, 0.3388], ["P", "1a", 0.7429, 0.6702, 0.8386], ["P", "1a", 0.8866, 0.18, 0.6745], ["O", "1a", 0.031, 0.7497, 0.8577], ["O", "1a", 0.1701, 0.2553, 0.6548], ["O", "1a", 0.1763, 0.8473, 0.1658], ["O", "1a", 0.1625, 0.4778, 0.0969], ["O", "1a", 0.3031, 0.0296, 0.4086], ["O", "1a", 0.3275, 0.3697, 0.336], ["O", "1a", 0.3538, 0.2271, 0.0761], ["O", "1a", 0.4916, 0.7844, 0.3579], ["O", "1a", 0.7208, 0.2765, 0.5876], ["O", "1a", 0.6133, 0.7931, 0.9272], ["O", "1a", 0.6461, 0.6501, 0.6661], ["O", "1a", 0.666, 0.508, 0.9074], ["O", "1a", 0.8235, 1.0008, 0.6101], ["O", "1a", 0.8449, 0.1817, 0.846], ["O", "1a", 0.9245, 0.213, 0.1683], ["O", "1a", 1.0344, 0.7493, 0.4205]], "relaxed_in": "r²SCAN+U (U = 2.5 eV on Fe)", "starting_structure": "a calculated one from the Materials Project"}, "values": {"electron_mass_mₑ": "over 50", "electron_masses_by_direction_mₑ": {"along a": 33, "at 11° from the normal to the ac plane": "over 50", "at 6° from the normal to the ab plane": "over 50"}, "electron_density_of_states_mass_mₑ": 15, "effective_density_of_conduction_states_at_300_K_per_cm3": 1.4e+21, "conduction_bottom_at": "zone-boundary point k = (−0.5, 0.5, 0.5)", "distance_to_the_next_conduction_band_of_its_spin_eV": 0.03, "distance_to_the_conduction_bottom_of_the_other_spin_eV": 0.06, "hole_mass_mₑ": "over 50", "hole_masses_by_direction_mₑ": {"at 19° from the normal to the bc plane": "over 50", "at 18° from c": "over 50", "at 8° from the normal to the ac plane": "over 50"}, "hole_density_of_states_mass_mₑ": 17, "effective_density_of_valence_states_at_300_K_per_cm3": 1.7e+21, "valence_top_at": "zone-boundary point k = (0, 0, 0.5)", "distance_to_the_next_valence_band_of_its_spin_eV": 1.59, "distance_to_the_valence_top_of_the_other_spin_eV": 0.14}, "ground_state": {"method": "r²SCAN+U", "program": "dft", "energy_above_hull_meV_per_atom": 74, "magnetic_order": "ferrimagnetic"}, "notes_on_the_results": {"notes": ["Electrons, whose edge lies at the zone-boundary point k = (−0.5, 0.5, 0.5): 32.8 mₑ along a, 1000 at 11° from the normal to the ac plane and 1700 at 6° from the normal to the ab plane, with a harmonic mean of 94. Their density-of-states mass, that of one band with both spins which would hold as many carriers as all their valleys do, is 14.6 mₑ. At the edge's own wavevector, the next band of its spin lies 0.16 eV higher. Among the states within 0.1 eV of the edge, that vertical distance falls to about 0.03 eV. The other spin's edge lies about 0.06 eV higher.", "Holes, whose edge lies at the zone-boundary point k = (0, 0, 0.5): 260 mₑ at 19° from the normal to the bc plane, 730 at 18° from c and 2600 at 8° from the normal to the ac plane, with a harmonic mean of 530. Their density-of-states mass, that of one band with both spins which would hold as many carriers as all their valleys do, is 16.6 mₑ. At the edge's own wavevector, the next band of its spin lies 1.63 eV lower. Among the states within 0.1 eV of the edge, that vertical distance falls to about 1.59 eV. The other spin's edge lies about 0.14 eV lower.", "The remaining notes are on the crystal's structure and ground state.", "The crystal's relaxation moved far from the starting structure.", "Its opposed Fe moments are equal, as in an antiferromagnet, and it counts as ferrimagnetic only because no symmetry relates their sites."], "on_the_method": {"known_error": "We have no test on magnets or on bands as narrow as its electrons' and holes', whose masses depend strongly on the functional and the U, and whose real carriers often hop as small polarons."}}, "run_times": {"this_property": ["r²SCAN+U single point with band energies, 4 runs (25 atoms, 112 k-points, spin-polarised): from 72 s (bands at 40 k-points) to 3.5 min (bands at 320 k-points) on 16 vCPUs (AMD EPYC), summing to 9.1 min.", "BoltzTraP2, band interpolation and Boltzmann transport (25 atoms, 8 bands, 74 irreducible k-points): 4 s on 4 vCPUs (AMD EPYC).", "Together these used 2.4 vCPU-hours."]}}